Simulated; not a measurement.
{"formula": "Cu2AlBSe4", "space_group": "I-4", "property": "refractive index and optical absorption", "method": {"name": "r²SCAN by independent particles, moved to HSE06's gap, without excitons, local fields, phonons or spin–orbit coupling", "program": "dft", "known_error": "In our tests on 54 crystals with direct gaps over 1.2 eV, it missed the refractive index measured below the gap by 3% on average, while Abbe numbers were about a quarter too high, and absorption near the edge was often only half the measured."}, "notes": ["The onsets share the error of HSE06's gap. In our tests on 80 compounds of Cu or Ag, HSE06 missed the measured gap by 0.35 eV on average, and was usually too narrow.", "The remaining notes are on the crystal's structure and ground state.", "r²SCAN puts Cu's and Ag's filled d levels too high, so such a compound's gap is typically 0.6 to 1.1 eV too narrow, and can close."], "structure": {"cell": {"a": 5.424, "c": 10.442}, "sites": [["Cu", "2a", 0, 0, 0], ["Cu", "2c", 0, 0.5, 0.25], ["Al", "2b", 0, 0, 0.5], ["B", "2d", 0, 0.5, 0.75], ["Se", "8g", 0.222, 0.2754, 0.8646]], "relaxed_in": "r²SCAN", "starting_structure": "a calculated one from the Open Quantum Materials Database"}, "values": {"refractive_index_at_long_wavelengths": 2.66, "electronic_permittivity": 7.09, "refractive_index_at_589_nm": 2.86, "refractive_index_at_589_nm_by_polarisation": {"across c": 2.86, "along c": 2.85}, "birefringence_at_long_wavelengths": 0.012, "birefringence_at_589_nm": 0.007, "abbe_number": null, "onset_of_direct_absorption_at_1_per_μm_eV": 2.79, "onset_above_band_gap_eV": 0.15, "onset_of_direct_absorption_at_10_per_μm_eV": 3.37, "direct_absorption_at_589_nm_per_μm": 0, "efficiency_of_an_ideal_solar_cell_0.5_μm_thick_by_direct_absorption_percent": 7.5}, "ground_state": {"method": "r²SCAN", "program": "dft", "energy_above_hull_meV_per_atom": 35, "magnetic_order": "none"}, "notes_on_the_results": {"notes": ["Every transition is moved up by 0.81 eV, which makes the least direct gap 2.64 eV, as in HSE06. That is also its band gap.", "The transition across r²SCAN's least direct gap, at Γ, is allowed: its Kane energy 2|p|²/m is 2.4 eV, as a mean over polarisations (0.00 across c and 7.1 along c).", "Some polarisation reaches 1 per μm at 2.67 eV, and at 2.83 eV all of them do, a spread of 0.16 eV. By axis, it is first reached at 2.83 eV across c and 2.67 eV along c.", "Up to 10 eV, the mean ε₂, smoothed, has peaks of 9.3 at 4.6 eV and 11 at 7.2 eV.", "The mean index rises by 0.1917 from 656 to 486 nm, for an Abbe number of 9.7, which doesn't count, since the crystal absorbs at or near those wavelengths.", "Sunlight (AM1.5G) offers 4.6 mA/cm² above the band gap of 2.64 eV, of which a film 500 nm thick on a mirror, with no reflection at its front, absorbs 3.5. With only the radiative loss of a perfect absorber with that gap, a film's efficiency would be 7.5%."]}, "run_times": {"this_property": ["HSE06 single point with band energies (8 atoms, 75 k-points, bands at 3 k-points): 45 s on 16 vCPUs (AMD EPYC).", "r²SCAN single point with independent-particle optics, 2 runs (8 atoms, 5×5×5 k-mesh): 13 s (1 k-point for the optics, 14 empty bands) and 71 s (31 empty bands) on 4 vCPUs (AMD EPYC).", "Together these used 18 vCPU-minutes."]}}